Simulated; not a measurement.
{"formula": "TeSe", "space_group": "P1", "property": "point defect", "of": {"defect": "Te vacancy", "site": ["Te", "1a", 0, 0, 0]}, "method": {"name": "r²SCAN+rVV10 supercell at one k-point, searched from several starting structures in PBEsol, corrected for its size, and set against HSE06's band edges", "program": "VASP 6.6.1, with our DFT code for the band edges and the permittivity, and pydefect 0.10.1 for the correction", "known_error": "Seven anion vacancies' levels were 0.6 eV from measured ones on average; formation energies were 0.5 eV off for Schottky and Frenkel pairs, nearly all in halides, and a like calculation of neutral oxygen vacancies was 0.8 eV off."}, "notes": ["Charges from +2 to −2 were calculated, in a supercell of 48 atoms whose images lie 11.5 Å apart. There, at one mean-value k-point, away from Γ, VASP relaxed 17 defect structures with PBEsol, and then, with r²SCAN+rVV10, the best at each charge that the defect held. A relaxation stops, often at its first step in the second functional, once it is predicted to gain under 4 meV more in the first or 8 meV in the second, and that gain is counted. One that runs out of steps may have up to 50 meV left. The size correction (after Kumagai and Oba) uses a static permittivity of 19 to 31 by axis. Of three sites it is on the one that is lowest at a charge of 0, by 0.22 and 0.24 eV in PBEsol. Its other charges were started only there, and on another site its levels may differ.", "The remaining notes are on the crystal's structure and ground state.", "Without spin–orbit coupling, a narrow gap in r²SCAN+rVV10 of a compound of Sb, Te, Hg or Tl can be too wide as well as too narrow.", "With spin–orbit coupling a gap in r²SCAN+rVV10 is usually too narrow, so it needn't be nearer the real one than the gap without."], "caution": "Some of these results are doubtful; see the notes after them.", "structure": {"cell": {"a": 4.314, "b": 4.361, "c": 10.986, "alpha": 89.07, "beta": 89.46, "gamma": 61.12}, "sites": [["Te", "1a", 0, 0, 0], ["Te", "1a", 0.0043, 0.9924, 0.5149], ["Te", "1a", 0.7362, 0.7229, 0.336], ["Se", "1a", 0.5047, 0.2229, 0.1666], ["Se", "1a", 0.504, 0.23, 0.6816], ["Se", "1a", 0.7339, 0.7725, 0.8357]], "relaxed_in": "r²SCAN+rVV10", "starting_structure": "a calculated one from the Materials Project"}, "values": {"host_band_gap_eV": 1.02, "stable_charges": [2, 0, -2], "further_charges_may_be_stable": true, "transition_levels": [{"charges": "+2/0", "above_valence_band_eV": 0.1, "below_conduction_band_eV": 0.92}, {"charges": "0/-2", "above_valence_band_eV": 0.23, "below_conduction_band_eV": 0.78}], "formation_energy_with_fermi_level_at_valence_band_top_eV": {"+2": 1.11, "+1": 1.42, "0": 1.31, "-1": 1.64, "-2": 1.78}, "formation_energy_with_fermi_level_in_mid_gap_eV": 0.76, "growth_for_these_energies": {"favours_the_defect": "most", "chemical_potentials_from_elements_at_0_K_eV": {"Te": -0.03}, "in_equilibrium_with": ["solid Te₂Se from our own calculations", "solid TeSe₂ from the Materials Project"]}, "capture_of_a_carrier": {"charge_before": 0, "captures": "electron", "zero_phonon_line_eV": 0.69, "relaxation_energy_eV": 0.64, "mean_phonon_energy_meV": 13, "huang_rhys_factor": 48.1, "classical_barrier_to_nonradiative_capture_eV": 0.0, "emission_peak_if_radiative_eV": null, "emission_width_at_300_K_eV": null}}, "ground_state": {"method": "r²SCAN+rVV10", "program": "our DFT code", "energy_above_hull_meV_per_atom": 2, "magnetic_order": "none"}, "notes_on_the_results": {"notes": ["Aligned by the mean electrostatic potential, HSE06's valence-band top lies 0.19 eV below r²SCAN+rVV10's, and its conduction-band bottom 0.20 eV above r²SCAN+rVV10's, whose gap is 0.63 eV with the supercell's settings. These values leave out spin–orbit coupling, which narrows the ground state's gap by 0.14 eV. Unless it is said below, a deep level stays put while those edges move, so its depth changes by that edge's shift.", "The level (+2/0) takes more than one electron at once (negative U), and there the charge +1 lies 0.21 eV higher. The level (0/−2) takes more than one electron at once, but there the charge −1 lies 0.10 eV higher, so near that a negative U isn't shown.", "At a charge of 0, its 2 nearest Se (at first 2.61 Å away) move by up to 0.6 Å outwards and 0.1 Å inwards, and two Se have formed a bond of 2.55 Å. At a charge of +2, its 2 nearest Se (at first 2.61 Å away) move about 0.75 Å outwards, and 4 atoms have between them formed 1 Se–Se bond of 2.54 Å and 1 Se–Te bond of 2.66 Å. At a charge of −2, its 2 nearest Se (at first 2.61 Å away) move about 0.1 Å inwards.", "These energies put the crystal 2 meV per atom above its competing phases of other formulas, which is within the functional's error, so it is taken as level with them, which narrows the chemical potentials' range or fixes them.", "At a charge of 0 the defect can capture an electron from the conduction-band bottom, which frees 0.69 eV. The atoms then move, by 8.4 amu^½ Å in mass-weighted distance, and give 0.64 eV to phonons, so the emission peaks at 0.05 eV. By the forces that set off that motion, the phonons' mean energy is 13 meV, and so the Huang–Rhys factor is 48. That makes the band 0.22 eV wide at half its height in the cold, and 0.43 eV at 300 K. The two states' parabolas cross 0.00 eV up, which is the classical barrier to capture without light. Any error in HSE06's gap passes into these energies. This capture is at the level (0/−1), 0.33 eV above the valence-band top and 0.69 eV below the conduction-band bottom. That isn't among the levels above, since the state at a charge of −1 misses being stable by 0.10 eV where it comes nearest. In that state, with one unpaired electron and 51% of the atoms' spin on two Se, its 2 nearest Se (at first 2.61 Å away) move about 0.1 Å inwards. Stiff modes rule the phonons' mean energy, so the Huang–Rhys factor is a lower bound. By these energies so much of what the capture frees goes to phonons that it would hardly give light, so its peak and width are only for information. In our tests in GaN, this method's emission peaks were 0.15 to 0.9 eV too low.", "That near the valence-band top, and at so high a charge, (+2/0) may not lie in the gap at all, given the error of the correction for the cell's size.", "With the Fermi level less than 0.13 eV below the conduction-band bottom its energy is below zero, so it would form until it had pushed the Fermi level back.", "The level (+2/0) lies inside r²SCAN's own valence band, and would leave the gap if it moved with that edge to HSE06's."]}, "run_times": {"this_property": ["Our DFT code, r²SCAN single point, 2 runs (6 atoms): 10 s (50 k-points) and 26 s (252 k-points) on 4 vCPUs (Intel Xeon).", "Our DFT code, r²SCAN single point with band energies, 5 runs (6 atoms): from 14 s (140 k-points, bands at 15 k-points) to 56 s (140 k-points, bands at 370 k-points) on 4 vCPUs, summing to 2.3 min.", "Our DFT code, r²SCAN single point with band energies (6 atoms, 140 k-points, bands at 15 k-points): 5 s on 16 vCPUs (AMD EPYC).", "Our DFT code, HSE06 single point with band energies (6 atoms, 96 k-points, bands at 7 k-points): 4.0 min on 16 vCPUs (AMD EPYC).", "Our DFT code, r²SCAN DFPT Γ-point phonons, permittivity and Born charges with their ground state (6 atoms, 252 k-points, further k-points of its own for the field's response): 3.2 min on 16 vCPUs (AMD EPYC).", "pydefect, finite-size charge corrections, 18 runs: 2 to 3 s each on 4 vCPUs, summing to 38 s.", "Its runs, timed or not, include those on the perfect crystal, and any on an element, but not those behind its hull of competing phases."]}}